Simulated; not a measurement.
{"formula": "Th2Ru2Tl", "space_group": "Cmmm", "property": "orbital make-up of the electronic states", "method": {"name": "r²SCAN, with Löwdin's projections of the states", "program": "our DFT code", "known_error": "In our tests on 61 crystals, our DFT code and VASP agreed within 0.05 eV on a centre and 1 point on a share nine times in ten, but another choice of orbitals often changes a share by 10 to 60% of itself, and typically moves a centre by 0.1 eV, or by 0.3 for an early metal's d and 0.7 for a metal's p."}, "notes": ["Our DFT code projects the states on free atoms' orbitals, made orthogonal by Löwdin's method, and our own script averages over energy, so counts and shares are approximate.", "A shell's centre is the mean energy of the middle 80% of its filled states, over all its element's atoms, and its marks are the means around their 10% and 90% points. Its count includes its share of the bonds, so a formally empty shell has one too.", "Energies are from the Fermi level, and states are counted down to −12 eV, or −17 for Th 6d, Tl 6s and Tl 6p. A shell may have gaps between its marks, so its centre is a mean and needn't be a level. Weight in a distant band can pull a mark far out, and the centre too.", "Densities of states are of both spins, and are converged to about 5%, except beside narrow peaks and in dips. Those at the Fermi level are averaged over about 0.1 eV, so beside a steep edge they take in its tail.", "The rest of the states lies in shells that aren't named, such as most elements' outer s, or in no orbital, as between the atoms. Most metals' empty p shells aren't projected on, so their neighbours' counts and shares take in part of that weight.", "The d shell of Th is wide enough to take in part of the neighbours' states, so its weight in the filled states and at the Fermi level can be too high.", "The f shell of Th is empty in the free atom, so its count is mixed in from other states, and its weight in the filled states and at the Fermi level depends much on the projection.", "These states are calculated without spin–orbit coupling, which would split Th 5f, Th 6d and Tl 6p."], "values": {"filled_shells": {"Th 6d": {"electrons_per_atom": 2.6, "centre_eV": -2.54, "lower_mark_eV": -4.5, "upper_mark_eV": -0.6}, "Th 5f": {"electrons_per_atom": 0.7, "centre_eV": -1.7, "lower_mark_eV": -3.2, "upper_mark_eV": -0.4}, "Ru 4d": {"electrons_per_atom": 7.3, "centre_eV": -2.25, "lower_mark_eV": -3.5, "upper_mark_eV": -0.9}, "Tl 6s": {"electrons_per_atom": 1.4, "centre_eV": -6.88, "lower_mark_eV": -7.8, "upper_mark_eV": -3.8}, "Tl 6p": {"electrons_per_atom": 1.9, "centre_eV": -1.87, "lower_mark_eV": -4.3, "upper_mark_eV": -0.2}}, "states_at_the_fermi_level_per_eV_per_atom": 0.69, "mean_states_per_eV_per_atom_in_ranges_from_the_fermi_level": {"−1.5 to 0 eV": 0.91, "−0.3 to 0 eV": 0.74, "0 to 0.3 eV": 0.71, "0 to 1.5 eV": 0.58}, "shares_at_the_fermi_level_percent": {"Th 6d": 28, "Ru 4d": 27, "Tl 6p": 21, "Th 5f": 11, "Tl 6s": 1, "the rest": 13}, "states_at_the_fermi_level_per_eV_per_atom_of_its_element": {"Th 6d": 0.48, "Th 5f": 0.19, "Ru 4d": 0.46, "Tl 6s": 0.021, "Tl 6p": 0.73}}, "structure": {"cell": {"a": 3.964, "b": 15.739, "c": 3.837}, "sites": [["Th", "4i", 0, 0.1497, 0], ["Ru", "4j", 0, 0.3237, 0.5], ["Tl", "2c", 0.5, 0, 0.5]], "relaxed_in": "r²SCAN", "starting_structure": "a calculated one from the Alexandria database"}, "ground_state": {"method": "r²SCAN", "program": "our DFT code", "energy_above_hull_meV_per_atom": 0, "magnetic_order": "none"}, "notes_on_the_results": {"notes": ["Within 1.5 eV of the Fermi level the density of states, per eV and atom and averaged over about 0.1 eV, is highest (1.30) at −1.10 eV. Within 1.5 eV of the Fermi level it is lowest (0.44) at +0.80 eV."]}, "run_times": {"this_property": ["Our DFT code, r²SCAN single point with density of states (5 atoms, 9×9×9 k-mesh, 17×17×17 k-mesh for the density of states): 33 s on 16 vCPUs (Intel Xeon)."]}}